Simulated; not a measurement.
{"formula": "K2B4O7", "space_group": "P-1", "property": "relaxed structure and ground state", "method": {"name": "HSEsol", "program": "dft", "in_general": "The crystal is relaxed with density functional theory in a plane-wave PAW code, using HSEsol, a hybrid of PBEsol with a quarter of exact exchange at short range, with spin. DFT starts from a learned potential's guess (PET-MAD or PET-OMat) where that lies near the starting structure, and from the starting structure too where the guess goes far. A few collinear magnetic orders are tried wherever a moment survives, and the relaxation keeps the starting symmetry unless such an order lowers it. All this is at 0 K, for perfectly ordered crystals, without zero-point energy, spin–orbit coupling, a Hubbard U or long-range dispersion forces. Here r²SCAN relaxes each crystal first and searches its magnetic orders. HSEsol then relaxes it again on a coarser k-mesh, and its energy is corrected to the usual mesh by the change that r²SCAN shows between the two. In HSE06, where we tested it, that leaves an error of about 2 meV per atom in an insulator, and up to 20 in a metal. Where both functionals give a crystal no moments and a gap of over 0.15 eV, and r²SCAN shows that the coarser mesh displaces its structure, that is corrected in the same way.", "caveats": ["HSEsol keeps HSE06's screening length, which HSE06's authors chose partly by its agreement with 13 solids' measured band gaps, and this crystal may have been among them."]}, "structure": {"cell": {"a": 6.455, "b": 9.581, "c": 10.345, "alpha": 89.3, "beta": 77.41, "gamma": 78.83}, "sites": [["K", "2i", 0.1351, 0.1247, 0.039], ["K", "2i", 0.162, 0.5208, 0.1258], ["K", "2i", 0.2501, 1.0029, 0.406], ["K", "2i", 0.2912, 0.6274, 0.5015], ["B", "2i", 0.0498, 0.1526, 0.7297], ["B", "2i", 0.169, 0.2991, 0.5445], ["B", "2i", 0.3089, 0.9094, 0.7305], ["B", "2i", 0.3131, 0.3126, 0.7471], ["B", "2i", 0.3663, 0.8083, 0.1593], ["B", "2i", 0.3751, 0.5547, 0.8115], ["B", "2i", 0.3852, 0.2989, 0.3139], ["B", "2i", 0.4406, 0.775, 0.9065], ["O", "2i", 0.0138, 0.2269, 0.6072], ["O", "2i", 0.1521, 0.8716, 0.1852], ["O", "2i", 0.1529, 0.2318, 0.8035], ["O", "2i", 0.1791, 0.0117, 0.6769], ["O", "2i", 0.1813, 0.3195, 0.4119], ["O", "2i", 0.2686, 0.4445, 0.8292], ["O", "2i", 0.2976, 0.8994, 0.863], ["O", "2i", 0.3002, 0.3507, 0.6092], ["O", "2i", 0.3266, 0.6533, 0.9132], ["O", "2i", 0.3538, 0.257, 0.1884], ["O", "2i", 0.455, 0.814, 0.6407], ["O", "2i", 0.4615, 0.7638, 0.2621], ["O", "2i", 0.473, 0.4326, 0.3011], ["O", "2i", 0.4857, 0.7994, 0.0335]], "relaxed_in": "HSEsol", "starting_structure": "a measured one from the Crystallography Open Database", "before_relaxation": {"space_group": "P-1", "cell": {"a": 6.484, "b": 9.604, "c": 10.413, "alpha": 89.28, "beta": 77.25, "gamma": 78.75}, "sites": [["K", "2i", 0.1306, 0.1249, 0.0414], ["K", "2i", 0.1639, 0.52, 0.1255], ["K", "2i", 0.2508, 0.9988, 0.4071], ["K", "2i", 0.2876, 0.6257, 0.5026], ["B", "2i", 0.0498, 0.1547, 0.7321], ["B", "2i", 0.1685, 0.3, 0.5461], ["B", "2i", 0.3088, 0.9112, 0.7296], ["B", "2i", 0.3134, 0.3137, 0.7492], ["B", "2i", 0.3668, 0.8075, 0.1562], ["B", "2i", 0.3747, 0.5566, 0.8119], ["B", "2i", 0.3839, 0.2978, 0.3157], ["B", "2i", 0.4431, 0.7772, 0.9055], ["O", "2i", 0.0119, 0.23, 0.6102], ["O", "2i", 0.1519, 0.8687, 0.181], ["O", "2i", 0.1553, 0.2313, 0.8057], ["O", "2i", 0.1762, 0.0121, 0.6775], ["O", "2i", 0.1803, 0.3206, 0.4147], ["O", "2i", 0.2669, 0.4467, 0.8306], ["O", "2i", 0.2982, 0.9015, 0.8621], ["O", "2i", 0.3034, 0.3501, 0.6101], ["O", "2i", 0.329, 0.6545, 0.9134], ["O", "2i", 0.351, 0.2554, 0.1907], ["O", "2i", 0.4554, 0.8167, 0.639], ["O", "2i", 0.4593, 0.7619, 0.2593], ["O", "2i", 0.4749, 0.431, 0.3019], ["O", "2i", 0.4884, 0.8023, 0.0314]]}}, "values": {"volume_Å3_per_atom": 11.77, "density_g_per_cm3": 2.53, "formation_energy_eV_per_atom": -2.554, "band_gap_eV": 6.61, "least_direct_gap_eV": 6.67, "magnetic_order": "none"}, "measured": ["Measured at an unlisted temperature: a = 6.484 Å, b = 9.604 Å, c = 10.413 Å, α = 89.28°, β = 77.25° and γ = 78.75° (Krogh-Moe, Acta Crystallographica B 28, 3089, 1972; COD 2107366). The relaxed volume is 1.2% smaller. In the measured cell, the relaxed fractional coordinates put every atom within 0.06 Å of its measured place."], "notes_on_the_results": {"notes": ["Relaxed K₂B₄O₇: space group P-1, 52 atoms in the primitive cell, 11.77 Å³ per atom, 2.53 g/cm³", "Neighbours: K1 has 8 O (6 at 2.62 to 2.84 and 2 at 3.25 to 3.27 Å) [1 more O at 3.47 Å]. K2 has 8 O at 2.65 to 3.41 Å [4 more O at 3.53 to 3.62 Å]. K3 has 10 O at 2.70 to 3.36 Å [1 more O at 3.57 Å]. K4 has 8 O at 2.64 to 2.93 Å [1 more O at 3.35 Å]. B1, B4, B7 and B8 have 4 O at 1.43 to 1.49 Å. B2, B3, B5 and B6 have 3 O at 1.35 to 1.37 Å. O1 and O9 have 2 B at 1.37 to 1.49 Å (117 to 121° apart) and 3 K (1 at 2.64 to 2.65 and 2 at 2.95 to 3.34 Å). O2, O3, O5, O7, O8 and O12 have 2 B at 1.35 to 1.49 Å (117 to 137° apart) and 2 K at 2.62 to 2.98 Å. O4 and O6 have 2 B at 1.36 to 1.48 Å (128 to 132° apart) and 2 K (1 at 2.67 to 2.74 and 1 at 3.06 to 3.10 Å). O10 and O11 have 2 B at 1.37 to 1.49 Å (110 to 121° apart) and 3 K (2 at 2.73 to 2.80 and 1 at 3.36 Å). O13 has 2 B at 1.37 and 1.49 Å (117° apart) and 3 K (1 at 2.71, 1 at 2.79 and 1 at 2.99 Å). O14 has 2 B at 1.35 and 1.44 Å (134° apart) and 1 K at 2.64 Å. The shortest K–B distance is 3.05 Å and K–K 3.26 Å.", "Formation energy: −2.554 eV per atom, from bcc K (space group Im-3m), α-rhombohedral B (space group R-3m) and O₂ molecules.", "Magnetism: no moments.", "r²SCAN had relaxed the crystal to 11.94 Å³ per atom.", "Band gap (HSEsol): 6.61 eV, indirect, from the zone-boundary point k = (0.5, 0.5, 0) to Γ. The least direct gap is 6.67 eV, at Γ. On this structure r²SCAN's gap is 5.53 eV, and its least direct gap is 5.58 eV. Here k is in the reciprocal axes of the conventional cell."]}, "run_times": {"this_calculation": ["The learned potential PET-MAD, first guess at the structure, which DFT may not use (52 atoms): 28 s on 4 vCPUs (Intel Xeon).", "r²SCAN single point, 3 runs (52 atoms): from 15 s (18 k-points, spin-polarised) to 77 s (72 k-points) on 16 vCPUs, summing to 2.2 min.", "r²SCAN single point (52 atoms, 6 k-points): 11 s on 4 vCPUs (AMD EPYC).", "r²SCAN relaxation (52 atoms, 18 k-points, 5 steps): 20 s on 16 vCPUs (Intel Xeon).", "HSEsol relaxation (52 atoms, 6 k-points, 10 steps): 21 min on 16 vCPUs (Intel Xeon).", "r²SCAN single point with band energies, 2 runs (52 atoms, 18 k-points): 34 s (bands at 15 k-points) and 2.4 min (bands at 74 k-points) on 16 vCPUs (Intel Xeon).", "HSEsol single point with band energies (52 atoms, 12 k-points, bands at 1 k-point): 3.9 min on 32 vCPUs (Intel Xeon).", "Together these used 9.1 vCPU-hours."]}}